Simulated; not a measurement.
{"formula": "MnGa", "space_group": "P4/mmm", "property": "shifts of the vibrations at Γ with pressure", "method": {"name": "harmonic modes at Γ, from force constants by displacements in r²SCAN, in cells with 2% less and more volume, with the shape and atoms relaxed, in the same magnetic order", "program": "The DFT code, with our own scripts for the modes and their slopes", "known_error": "In our only test on a metal, Sb, the slope was nearly twice the measured one, while in 14 insulators without moments, half of 62 measured slopes, all under 10 cm⁻¹ per GPa, were met within 0.4."}, "notes": ["A Grüneisen parameter is −d ln ν/d ln V, and a slope is that times the frequency over the bulk modulus, both at zero pressure and 0 K.", "In our tests, two codes' Grüneisen parameters differed by up to 0.15 for lines above 170 cm⁻¹, and mostly by up to 0.4 for those from 90 to 150, and none under 90 was compared.", "The k-points can move a metal's low modes far: in our tests a denser mesh raised one by half in one metal, and made a large imaginary one real in another.", "The remaining notes are on the crystal's structure and ground state.", "r²SCAN can give a metal moments that are too large, or that the real one lacks, and can choose the wrong order.", "r²SCAN's large moments on Mn made several metals' volumes over 5% too large in our tests."], "caution": "Some of these results are doubtful; see the notes after them.", "structure": {"cell": {"a": 2.78, "c": 3.654}, "sites": [["Mn", "1a", 0, 0, 0], ["Ga", "1d", 0.5, 0.5, 0.5]], "relaxed_in": "r²SCAN", "starting_structure": "a calculated one from the Materials Project"}, "values": {"highest_mode_slope_cm-1_per_GPa": 5.4, "highest_mode_gruneisen_parameter": 2.37, "least_gruneisen_parameter_of_modes_from_50_cm-1": 1.97, "modes": [{"frequency_cm-1": 184, "symmetry": "Eu", "allowed_in": "infrared", "gruneisen_parameter": 1.97, "slope_cm-1_per_GPa": 3.6, "kinetic_energy_and_motion": "Mn 56%, Ga 44%"}, {"frequency_cm-1": 228, "symmetry": "A2u", "allowed_in": "infrared", "gruneisen_parameter": 2.37, "slope_cm-1_per_GPa": 5.4, "kinetic_energy_and_motion": "Mn 56%, Ga 44%"}], "bulk_modulus_GPa": 100, "percent_change_of_axes_for_1_percent_of_volume": {"a": 0.31, "c": 0.38}}, "ground_state": {"method": "r²SCAN", "program": "dft", "energy_above_hull_meV_per_atom": 0, "magnetic_order": "antiferromagnetic"}, "notes_on_the_results": {"notes": ["If it's really a metal, free electrons largely hide the infrared lines.", "A separate calculation of its harmonic spectrum, by frozen waves, found no imaginary mode at its own wavevectors.", "The remaining notes are on the crystal's structure and ground state.", "Against the structure on which the magnetic orders were first compared, the lowest one's relaxation strains the crystal by up to 3.6%."]}, "run_times": {"this_property": ["r²SCAN relaxation in a fixed cell, 7 runs (4 atoms, 3,888 k-points, spin-polarised, 1 step): 7 to 10 s each on 16 vCPUs, summing to 56 s.", "r²SCAN finite-difference Γ-point phonons with their ground state, 3 runs (4 atoms, 3,468 k-points, spin-polarised): 2.4 to 2.8 min each on 16 vCPUs (AMD EPYC), summing to 7.8 min.", "Together these used 2.3 vCPU-hours."]}}